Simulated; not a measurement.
{"formula": "Y6CoSb2", "space_group": "P-62m", "property": "magnetic ground state among collinear orders", "method": {"name": "r²SCAN+rVV10", "program": "dft", "known_error": "On metals of V to Ni other than oxides and halides in our tests, it told rightly whether a magnet has a net moment or is an antiferromagnet in 82 of 96, made strong magnets' net moments 14% too large on average, and gave moments to 13 of 22 that have no magnetic order. Its competing phases and elements may have used any of our builds. Put on one zero, their energies agreed within 0.13 meV per atom in nine of ten, but about one magnetic run in fifty ended in another state."}, "notes": ["The moments are spins alone, and a site's is that within a sphere whose radius is about 0.4 of its atom's shortest bond.", "A label such as Y1 counts that element's sites, in the structure's order.", "The values with spin–orbit coupling rest on a further run, with no atom moved and the spins started along c. All the others leave it out.", "The polarisation is averaged over about 0.1 eV.", "Moments that are too large can reverse the polarisation's sign, as they do in iron.", "r²SCAN puts the magnetic metals Cr, Fe and Co too low in energy beside many of their compounds, so one that has been made can seem unstable, most of all where that element is among its competing phases.", "In our tests, without rVV10, r²SCAN made most magnetic metals' net moments too large, a few by over half. A weak moment can be several times too large, and even a large one may not be real."], "caution": "Some of these results are doubtful; see the notes after them.", "values": {"magnetic_order": "ferromagnetic", "kind_of_order_is_decided_in_this_method": true, "net_moment_μB_per_formula_unit": 3.52, "magnetisation_T": 0.17, "site_moments_μB": {"Y1": 0.26, "Y2": 0.06, "Co": 1.26}, "spin_polarisation_at_fermi_level_percent": 33, "with_spin_orbit": {"sizes_of_spin_moments_μB": {"Y": {"from": 0.06, "to": 0.26}, "Co": 1.26}, "net_spin_moment_μB_per_formula_unit": 3.45}, "without_it_on_the_same_k_points": {"sizes_of_spin_moments_μB": {"Y": {"from": 0.06, "to": 0.26}, "Co": 1.27}, "net_spin_moment_μB_per_formula_unit": 3.44}, "list_of_orders": [{"order": "parallel spins", "energy_meV_per_magnetic_atom": 0}, {"order": "spins opposed in none of the Co–Co pairs at 4.12 Å and 1/3 at 8.23 Å", "energy_meV_per_magnetic_atom": 68}, {"order": "spins opposed in none of the Co–Co pairs at 4.12 Å and 2/3 at 8.23 Å", "energy_meV_per_magnetic_atom": 108}, {"order": "spins opposed in all of the Co–Co pairs at 4.12 Å and none at 8.23 Å", "energy_meV_per_magnetic_atom": 283}]}, "structure": {"cell": {"a": 8.227, "c": 4.12}, "sites": [["Y", "3f", 0.4017, 0, 0], ["Y", "3g", 0.7612, 0, 0.5], ["Co", "1a", 0, 0, 0], ["Sb", "2d", "1/3", "2/3", 0.5]], "relaxed_in": "r²SCAN+rVV10", "starting_structure": "a calculated one from the Open Quantum Materials Database"}, "ground_state": {"method": "r²SCAN+rVV10", "program": "dft", "energy_above_hull_meV_per_atom": 19}, "notes_on_the_results": {"notes": ["By their coarse meshes of k-points, the list's energies can be several meV off.", "This is the lowest state found from six collinear starts. The list's distances and energies, per Co, are from rougher runs with fewer k-points, on the structure relaxed from parallel spins. With the two compared states relaxed and with the full k-points, the best other state of short period (spins opposed in none of the pairs at 4.12 Å and 2/3 at 8.23 Å) lies 99 meV per Co higher. An order that turns over less often, as with two layers up and two down, or unevenly, as with one spin in four, lies closer to parallel spins, at +68 meV per Co in the rougher runs, but isn't counted as the best other state. The list leaves out further states, from +287 up."]}}